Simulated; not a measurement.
{"formula": "Na4UZr3Te8", "space_group": "R-3m", "property": "Bader charges", "method": {"name": "r²SCAN+rVV10, with Bader's analysis of the density", "program": "our DFT code", "known_error": "In our tests on over 100 crystals, our DFT code's and VASP's mean charges of an element differed by 0.01 e in the median, and by about 0.3 e at most, in perchlorates, where our DFT code's match a calculation with all the electrons."}, "notes": ["A Bader charge is not an oxidation state: in a salt it's usually smaller, and in an alloy it also counts how the atoms share the space.", "Our own script averages the atoms' charges, and gives any maximum of the density on a bond between two like atoms of a non-metal or metalloid to those atoms.", "Electrons between the atoms, as in an electride, count as an atom's unless the density has a maximum there.", "The values leave out spin–orbit coupling.", "The remaining notes are on the crystal's structure and ground state.", "A partly filled 5f shell has several states in r²SCAN, and a calculation can end in one that is up to 0.1 eV per atom above the lowest, with another gap and another ranking of the magnetic orders. In our tests, r²SCAN's volumes for metals with moments on uranium ran from 4% too small to 7% too large.", "Spin–orbit coupling, which is left out, splits the 5f bands of uranium, and DFT can miss strong correlation in them, so the real states at the Fermi level may be quite different.", "r²SCAN+rVV10 can give a metal moments that are too large, or that the real one lacks, and can choose the wrong order."], "caution": "The crystal's structure or ground state is in some doubt; see the notes after the results.", "structure": {"cell": {"a": 8.331, "c": 22.936}, "sites": [["Na", "3a", 0, 0, 0], ["Na", "9e", 0.5, 0, 0], ["U", "3b", 0, 0, 0.5], ["Zr", "9d", 0.5, 0, 0.5], ["Te", "6c", 0, 0, 0.242], ["Te", "18h", 0.1598, 0.8402, 0.0885]], "relaxed_in": "r²SCAN+rVV10", "starting_structure": "a calculated one from the Alexandria database"}, "values": {"mean_charges_e": {"Na": 0.85, "U": 1.63, "Zr": 1.64, "Te": -1.24}, "mean_basin_volumes_Å3": {"Na": 9.8, "U": 23.1, "Zr": 16.5, "Te": 43.5}}, "ground_state": {"method": "r²SCAN+rVV10", "program": "our DFT code", "energy_above_hull_meV_per_atom": 27, "magnetic_order": "antiferromagnetic", "kind_of_order_is_decided_in_this_method": false}, "notes_on_the_results": {"notes": ["The remaining notes are on the crystal's structure and ground state.", "The ground state's moments on uranium are the spins alone, without the orbital moments that spin–orbit coupling brings. The real moments on uranium, and their order, may be quite different, and in many such metals they vanish.", "The magnetic order is undecided, since the lowest states are too close to rank with confidence."]}, "run_times": {"this_property": ["Our DFT code, r²SCAN+rVV10 single point with Bader charges (32 atoms, 256 k-points, spin-polarised): 1.7 min on 16 vCPUs (Intel Xeon)."]}}